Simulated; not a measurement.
{"formula": "MgRhBi2", "space_group": "P-3m1", "property": "relaxed structure and formation energy", "method": {"name": "r²SCAN", "program": "dft", "known_error": "On compounds other than oxides and halides in our tests, it missed measured formation enthalpies by 0.06 eV per atom and volumes by 1.6% on average. Its competing phases and elements may have used one too. Put on one zero, their energies agreed within 0.13 meV per atom in nine of ten, but about one magnetic run in fifty ended in another state."}, "notes": ["A learned potential took the relaxation's first steps, and DFT finished it. No distortion of lower symmetry was looked for, except any that an order of spins or orbitals brings, so the crystal may be unstable against one.", "The values with spin–orbit coupling rest on a further run, with no atom moved. All the others leave it out. In our tests on four compounds of Pb, formation energies lay 0.12 eV per atom below measured enthalpies on average without the coupling, and 0.03 below with it.", "The hull is built from a list of measured and predicted phases of these elements, in the same method. Most of those were relaxed by a learned potential and then loosely by DFT, which in a few left the potential's cell as it was.", "In our tests the cohesive energies of 22 transition metals missed by 0.4 eV per atom on average, and a compound carries its elements' errors in proportion.", "Without spin–orbit coupling, which lowers free atoms of Tl, Pb, Bi and Po, the cohesive energy is too high.", "The states at the Fermi level are averaged over about 0.1 eV.", "The formation energy is relative to hcp Mg, fcc Rh and rhombohedral Bi.", "Our list of phases has no other structure of this formula, so none was compared."], "structure": {"cell": {"a": 4.469, "c": 5.54}, "sites": [["Mg", "1a", 0, 0, 0], ["Rh", "1b", 0, 0, 0.5], ["Bi", "2d", "1/3", "2/3", 0.2962]], "relaxed_in": "r²SCAN", "before_relaxation": {"source": "a calculated one from the Alexandria database", "space_group": "P-3m1", "cell": {"a": 4.537, "c": 5.524}, "sites": [["Mg", "1a", 0, 0, 0], ["Rh", "1b", 0, 0, 0.5], ["Bi", "2d", "1/3", "2/3", 0.2978]]}}, "values": {"formation_energy_eV_per_atom": -0.283, "energy_above_hull_meV_per_atom": 11, "cohesive_energy_eV_per_atom": 3.21, "band_gap_eV": 0.0, "states_at_fermi_level_per_eV_per_atom": 0.39, "unenhanced_sommerfeld_coefficient_mJ_per_K2_per_mol_of_atoms": 0.91, "density_g_per_cm3": 9.45, "volume_Å3_per_atom": 23.96, "magnetic_order": "none", "formation_energy_with_spin_orbit_eV_per_atom": -0.245, "band_gap_with_spin_orbit_eV": 0.0, "states_at_fermi_level_with_spin_orbit_per_eV_per_atom": 0.43, "dimensions_of_bonding": 3, "is_polar": false, "nearest_neighbours_Å": {"Mg–Rh": 2.77, "Rh–Bi": 2.82}, "neighbours": {"Mg": "2 Rh at 2.77 Å (180° apart) and 6 Bi at 3.06 Å", "Rh": "2 Mg at 2.77 Å and 6 Bi at 2.82 Å", "Bi": "3 Rh at 2.82 Å and 3 Mg at 3.06 Å"}, "shortest_distances_of_other_pairs_Å": {"Bi–Bi": 3.43}, "lowest_mixture_of_other_formulas": [{"formula": "RhBi3", "space_group": "Im-3", "share_of_atoms": 0.487, "formation_energy_eV_per_atom": -0.176, "structure_is_by_analogy": true}, {"formula": "Mg3Bi2", "space_group": "Ia-3", "share_of_atoms": 0.256, "formation_energy_eV_per_atom": -0.324, "structure_is_from": "the Materials Project"}, {"formula": "Mg3Rh4Bi", "space_group": "Im-3m", "share_of_atoms": 0.256, "formation_energy_eV_per_atom": -0.487, "structure_is_from": "our own calculations"}], "energy_above_that_mixture_meV_per_atom": 11}, "notes_on_the_results": {"notes": ["The relaxed crystal is itself among the listed phases, one from Alexandria.", "No lower state came from starting with parallel or opposed spins."]}, "run_times": {"relaxation_and_ground_state": ["The learned potential PET-MAD, first guess at the structure, which DFT may not use (4 atoms): 9 s on 4 vCPUs (Intel Xeon).", "r²SCAN single point, 7 runs: from 6 s (4 atoms, 448 k-points, light settings) to 13 s (8 atoms, 243 k-points, spin-polarised, light settings) on 4 vCPUs (AMD EPYC), summing to 60 s.", "r²SCAN single point, 2 runs (8 atoms, spin-polarised, light settings): 8 s (256 k-points) and 8 s (224 k-points) on 16 vCPUs (AMD EPYC).", "r²SCAN relaxation (4 atoms, 525 k-points, 5 steps): 13 s on 4 vCPUs (AMD EPYC).", "r²SCAN relaxation (4 atoms, 2,304 k-points, 5 steps): 12 s on 16 vCPUs (AMD EPYC).", "r²SCAN single point with band energies (4 atoms, 525 k-points, bands at 231 k-points): 13 s on 4 vCPUs (AMD EPYC).", "r²SCAN single point with density of states (4 atoms, 1,859 k-points): 16 s on 4 vCPUs (AMD EPYC).", "r²SCAN+SOC single point with density of states (4 atoms, 1,859 k-points): 18 s on 16 vCPUs (AMD EPYC).", "Together these used 20 vCPU-minutes."]}}